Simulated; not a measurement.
{"formula": "Y3Cu4Ga4", "space_group": "Immm", "property": "relaxed structure and formation energy", "method": {"name": "r²SCAN", "program": "dft", "known_error": "On alloys and other crystals with few anions or none in our tests, it missed measured formation enthalpies by 0.05 eV per atom and volumes by 1.5% on average. Its competing phases and elements may have used any of our builds. Put on one zero, their energies agreed within 0.13 meV per atom in nine of ten, but about one magnetic run in fifty ended in another state."}, "notes": ["A learned potential took the relaxation's first steps, and DFT finished it. No distortion of lower symmetry was looked for, except any that an order of spins or orbitals brings, so the crystal may be unstable against one.", "The hull is built from a list of measured and predicted phases of these elements, in the same method. Most of those were relaxed by a learned potential and then loosely by DFT, which in a few left the potential's cell as it was.", "In our tests the cohesive energies of 22 transition metals missed by 0.4 eV per atom on average, and a compound carries its elements' errors in proportion.", "The states at the Fermi level are averaged over about 0.1 eV.", "A label such as Y1 counts that element's sites, in the structure's order.", "The formation energy is relative to hcp Y (ferromagnetic in r²SCAN, unlike the real metal; the moments lower that metal by about 40 meV per Y atom), fcc Cu and α-Ga.", "Our list of phases has no other structure of this formula, so none was compared."], "values": {"formation_energy_eV_per_atom": -0.497, "energy_above_hull_meV_per_atom": 42, "cohesive_energy_eV_per_atom": 4.07, "band_gap_eV": 0.0, "states_at_fermi_level_per_eV_per_atom": 0.73, "unenhanced_sommerfeld_coefficient_mJ_per_K2_per_mol_of_atoms": 1.71, "density_g_per_cm3": 6.74, "volume_Å3_per_atom": 17.92, "magnetic_order": "none", "dimensions_of_bonding": 3, "is_polar": false, "nearest_neighbours_Å": {"Cu–Cu": 2.48, "Cu–Ga": 2.5, "Y–Ga": 2.98}, "neighbours": {"Y1": "6 Ga (4 at 2.99 and 2 at 3.03 Å) and 8 Cu at 3.40 Å", "Y2": "6 Ga (2 at 2.98 and 4 at 3.05 Å), 6 Cu (2 at 3.04 and 4 at 3.05 Å) and 1 Y at 3.60 Å [2 more Ga at 3.58 Å]", "Cu": "1 Cu at 2.48 Å, 4 Ga (1 at 2.50, 2 at 2.55 and 1 at 2.63 Å) and 5 Y (1 at 3.04, 2 at 3.05 and 2 at 3.40 Å) [2 more Cu at 3.20 Å]", "Ga1": "2 Cu at 2.50 Å, 1 Ga at 2.51 Å and 6 Y (2 at 2.99 and 4 at 3.05 Å)", "Ga2": "6 Cu (4 at 2.55 and 2 at 2.63 Å) and 3 Y (2 at 2.98 and 1 at 3.03 Å)"}, "lowest_mixture_of_other_formulas": [{"formula": "YCuGa", "space_group": "Pnma", "share_of_atoms": 0.455, "formation_energy_eV_per_atom": -0.58, "structure_is_from": "Alexandria"}, {"formula": "Y2Cu7Ga3", "space_group": "P2/m", "share_of_atoms": 0.364, "formation_energy_eV_per_atom": -0.37, "structure_is_by_analogy": true}, {"formula": "YGa2", "space_group": "P6/mmm", "share_of_atoms": 0.182, "formation_energy_eV_per_atom": -0.773, "structure_is_from": "the Materials Project"}], "energy_above_that_mixture_meV_per_atom": 42}, "structure": {"cell": {"a": 4.236, "b": 6.718, "c": 13.851}, "sites": [["Y", "2a", 0, 0, 0], ["Y", "4j", 0.5, 0, 0.37], ["Cu", "8l", 0, 0.3156, 0.3305], ["Ga", "4h", 0, 0.1865, 0.5], ["Ga", "4i", 0, 0, 0.2187]], "relaxed_in": "r²SCAN", "before_relaxation": {"source": "a calculated one from the Alexandria database", "space_group": "Immm", "cell": {"a": 4.26, "b": 6.792, "c": 13.933}, "sites": [["Y", "2a", 0, 0, 0], ["Y", "4j", 0.5, 0, 0.3704], ["Cu", "8l", 0, 0.3141, 0.3296], ["Ga", "4h", 0, 0.1875, 0.5], ["Ga", "4i", 0, 0, 0.2188]]}}, "notes_on_the_results": {"notes": ["The relaxed crystal is itself among the listed phases, one from Alexandria.", "No lower state came from starting with parallel or opposed spins."]}, "run_times": {"relaxation_and_ground_state": ["The learned potential PET-MAD, first guess at the structure, which DFT may not use (11 atoms): 11 s on 4 vCPUs (AMD EPYC).", "r²SCAN single point, 9 runs (11 atoms): from 11 s (160 k-points, light settings) to 33 s (160 k-points, spin-polarised, light settings) on 4 vCPUs (AMD EPYC), summing to 3.0 min.", "r²SCAN single point, 3 runs (22 atoms, spin-polarised, light settings): from 10 s (80 k-points) to 32 s (120 k-points) on 16 vCPUs (AMD EPYC), summing to 69 s.", "r²SCAN relaxation (11 atoms, 192 k-points, 5 steps): 14 s on 16 vCPUs (AMD EPYC).", "r²SCAN single point with band energies (11 atoms, 243 k-points, bands at 193 k-points): 15 s on 16 vCPUs (AMD EPYC).", "Together these used 39 vCPU-minutes."]}}